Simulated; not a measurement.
{"formula": "YSc3Hf", "space_group": "Pmma", "property": "Bader charges", "method": {"name": "r²SCAN, with Bader's analysis of the density", "program": "our DFT code", "known_error": "In our tests on over 100 crystals, our DFT code's and VASP's mean charges of an element differed by 0.01 e in the median, and by about 0.3 e at most, in perchlorates, where our DFT code's match a calculation with all the electrons."}, "notes": ["Sites are numbered by element in the order of the structure's list, and are given only where an element's atoms differ by 0.05 e or more.", "A Bader charge is not an oxidation state: in a salt it's usually smaller, and in an alloy it also counts how the atoms share the space.", "Our own script averages the atoms' charges, and gives any maximum of the density on a bond between two like atoms of a non-metal or metalloid to those atoms.", "Electrons between the atoms, as in an electride, count as an atom's unless the density has a maximum there.", "The values leave out spin–orbit coupling."], "caution": "The crystal's structure or ground state is in some doubt; see the notes after the results.", "values": {"mean_charges_e": {"Y": 0.13, "Sc": 0.52, "Hf": -1.7}, "charges_of_unlike_sites_e": {"Sc1": 0.96, "Sc2": 0.33, "Sc3": 0.27}, "mean_basin_volumes_Å3": {"Y": 27.3, "Sc": 19.8, "Hf": 39.6}}, "structure": {"cell": {"a": 5.196, "b": 3.254, "c": 14.935}, "sites": [["Y", "2e", 0.25, 0, 0.1462], ["Sc", "2e", 0.25, 0, 0.5464], ["Sc", "2e", 0.25, 0, 0.7375], ["Sc", "2f", 0.25, 0.5, 0.9384], ["Hf", "2f", 0.25, 0.5, 0.3584]], "relaxed_in": "r²SCAN", "starting_structure": "a calculated one from the Alexandria database"}, "ground_state": {"method": "r²SCAN", "program": "our DFT code", "energy_above_hull_meV_per_atom": 108, "magnetic_order": "antiferromagnetic", "kind_of_order_is_decided_in_this_method": false}, "notes_on_the_results": {"notes": ["The remaining notes are on the crystal's structure and ground state.", "The magnetic order is undecided, since the lowest states are too close to rank with confidence. DFT often gives a metal weak moments that the real one lacks, so this one's may not be real."]}, "run_times": {"this_property": ["Our DFT code, r²SCAN single point with Bader charges (20 atoms, 192 k-points, spin-polarised): 4.2 min on 16 vCPUs (Intel Xeon)."]}}